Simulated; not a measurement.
{"formula": "CaAu10Sn", "space_group": "Pmmm", "property": "Mössbauer parameters", "of": {"nucleus": "197Au"}, "method": {"name": "r²SCAN", "program": "dft", "known_error": "Those of linear gold(I) were 11 to 38% too small, and those of square-planar gold(III) up to 1.9 mm/s off, most of all where the measured one is near zero."}, "notes": ["Spin–orbit coupling is left out, which can move the gradients at and beside Au and Sn. In our tests it moved some heavy elements' by next to nothing, and Bi's in Bi₂Se₃ by over half.", "Where the asymmetry is near 1, the signs and Vzz's axis say little."], "structure": {"cell": {"a": 4.656, "b": 5.589, "c": 9.522}, "sites": [["Ca", "1a", 0, 0, 0], ["Au", "1d", 0.5, 0, 0.5], ["Au", "1f", 0.5, 0.5, 0], ["Au", "2q", 0, 0, 0.3358], ["Au", "2r", 0, 0.5, 0.1735], ["Au", "4v", 0.5, 0.2453, 0.2444], ["Sn", "1g", 0, 0.5, 0.5]], "relaxed_in": "r²SCAN", "starting_structure": "a calculated one from the Alexandria database"}, "values": {"sites": {"Au1": {"isomer_shift_mm_per_s": null, "quadrupole_splitting_mm_per_s": 2.71, "Vzz_1e21_V_per_m2": 22.5, "asymmetry": 0.92, "Vzz_axis": "along b"}, "Au2": {"isomer_shift_mm_per_s": null, "quadrupole_splitting_mm_per_s": -2.89, "Vzz_1e21_V_per_m2": -24.7, "asymmetry": 0.8, "Vzz_axis": "along c"}, "Au3": {"isomer_shift_mm_per_s": null, "quadrupole_splitting_mm_per_s": -2.46, "Vzz_1e21_V_per_m2": -23.1, "asymmetry": 0.2, "Vzz_axis": "along a"}, "Au4": {"isomer_shift_mm_per_s": null, "quadrupole_splitting_mm_per_s": -2.47, "Vzz_1e21_V_per_m2": -23.3, "asymmetry": 0.03, "Vzz_axis": "along a"}, "Au5": {"isomer_shift_mm_per_s": null, "quadrupole_splitting_mm_per_s": 2.87, "Vzz_1e21_V_per_m2": 23.7, "asymmetry": 0.96, "Vzz_axis": "at 61° to its shortest bond (to Au)"}}}, "ground_state": {"method": "r²SCAN", "program": "dft", "energy_above_hull_meV_per_atom": 76, "magnetic_order": "none"}, "notes_on_the_results": {"notes": ["The parameters are for atoms at rest. Velocities are for the γ ray of 77.3 keV. The splitting has the sign of eQVzz, for the ground level's tabulated quadrupole moment Q of +547 mb (Stone, IAEA, INDC(NDS)-0833, 2021). A site's number counts its element's sites in the structure's order.", "At Au1 the isomer shift comes out as +0.53 mm/s.", "At Au2 the isomer shift comes out as +0.90 mm/s.", "At Au3 the isomer shift comes out as +0.85 mm/s.", "At Au4 the isomer shift comes out as +1.20 mm/s.", "At Au5 the isomer shift comes out as +0.76 mm/s.", "By Löwdin's projections in the DFT code, Au2's d orbitals hold 9.74 electrons, and dxy + dx²−y² − (dxz + dyz)/2 − dz² is +0.04, with z along the axis of Vzz; Au4's d orbitals hold 9.74 electrons, and dxy + dx²−y² − (dxz + dyz)/2 − dz² is +0.02, with z along the axis of Vzz; Au5's d orbitals hold 9.75 electrons, and dxy + dx²−y² − (dxz + dyz)/2 − dz² is −0.04, with z along the axis of Vzz. These counts move charge from anions to cations, so they compare only between sites with like neighbours, and to about 0.03 electron. A positive imbalance makes Vzz more positive, but uneven p orbitals, which aren't counted, often outweigh it.", "The isomer shift is against a source in Pt, from the density at the nucleus by a straight line that is fitted to the measured shifts of 12 sites. It misses those by nearly a fifth of their range, so the shift isn't given as a value."]}, "run_times": {"this_property": ["r²SCAN single point with electric field gradients (12 atoms, 792 k-points): 3.9 min on 4 vCPUs (Intel Xeon).", "r²SCAN single point with electric field gradients on a coarser k-mesh as a check (12 atoms, 378 k-points): 71 s on 4 vCPUs (Intel Xeon).", "r²SCAN single point (12 atoms, 378 k-points): 37 s on 16 vCPUs (Intel Xeon).", "Together these used 30 vCPU-minutes."]}}